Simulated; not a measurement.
{"formula": "LaTaN3", "space_group": "P2_1/c", "property": "Bader charges", "method": {"name": "r²SCAN, with Bader's analysis of the density", "program": "our DFT code", "known_error": "In our tests on over 100 crystals, our DFT code's and VASP's mean charges of an element differed by 0.01 e in the median, and by about 0.3 e at most, in perchlorates, where our DFT code's match a calculation with all the electrons."}, "notes": ["Sites are numbered by element in the order of the structure's list, and are given only where an element's atoms differ by 0.05 e or more.", "A Bader charge is not an oxidation state: in a salt it's usually smaller, and in an alloy it also counts how the atoms share the space.", "Our own script averages the atoms' charges, and gives any maximum of the density on a bond between two like atoms of a non-metal or metalloid to those atoms.", "The values leave out spin–orbit coupling."], "structure": {"cell": {"a": 7.078, "b": 5.73, "c": 8.297, "beta": 125.66}, "sites": [["La", "4e", 0.2395, 0.2458, 0.1222], ["Ta", "4e", 0.2282, 0.7238, 0.3587], ["N", "4e", 0.0596, 0.0338, 0.2883], ["N", "4e", 0.27, 0.7384, 0.637], ["N", "4e", 0.4209, 0.1, 0.9617]], "relaxed_in": "r²SCAN", "starting_structure": "a calculated one from the Materials Project"}, "values": {"mean_charges_e": {"La": 1.94, "Ta": 2.53, "N": -1.49}, "charges_of_unlike_sites_e": {"N1": -1.64, "N2": -1.7, "N3": -1.13}, "mean_basin_volumes_Å3": {"La": 18.5, "Ta": 10.7, "N": 13.0}}, "ground_state": {"method": "r²SCAN", "program": "our DFT code", "energy_above_hull_meV_per_atom": 59, "magnetic_order": "none"}, "notes_on_the_results": {"notes": ["The remaining notes are on the crystal's structure and ground state.", "At its size, the gap in r²SCAN is typically 20 to 40% too narrow, by our tests, and can be under half the real one."]}, "run_times": {"this_property": ["Our DFT code, r²SCAN single point with Bader charges (20 atoms, 160 k-points): 19 s on 16 vCPUs (AMD EPYC)."]}}